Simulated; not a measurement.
{"formula": "Y3Ni8Ag", "space_group": "R3m", "property": "magnetic moments under pressure", "method": {"name": "r²SCAN, from cells of slightly less and more volume with the shape and atoms relaxed, at 0 K", "program": "dft", "known_error": "In our tests of r²SCAN on three strongly magnetic metals, the net moment's fall with pressure was within 12% of the measured one in two of them, but three times too small in YFe₂, and in 29 crystals whose d ln m/d ln V was 1 or more, another meta-GGA found no magnetic order in half, and typically differed by a factor of two in the rest."}, "caution": "The crystal's structure or ground state is in some doubt; see the notes after the results.", "structure": {"cell": {"a": 4.962, "c": 24.445}, "sites": [["Y", "3a", 0, 0, 0], ["Y", "3a", 0, 0, 0.1297], ["Y", "3a", 0, 0, 0.5152], ["Ni", "3a", 0, 0, 0.3188], ["Ni", "3a", 0, 0, 0.819], ["Ni", "9b", 0.1675, 0.8325, 0.4022], ["Ni", "9b", 0.1687, 0.8313, 0.9024], ["Ag", "3a", 0, 0, 0.6352]], "relaxed_in": "r²SCAN", "starting_structure": "a calculated one from the Alexandria database"}, "values": {"log_moment_slope_with_log_volume": 4.86, "hydrostatic_bulk_modulus_GPa": 134}, "ground_state": {"method": "r²SCAN", "program": "dft", "energy_above_hull_meV_per_atom": 18, "magnetic_order": "ferromagnetic", "kind_of_order_is_decided_in_this_method": false}, "notes_on_the_results": {"notes": ["With 2% less and more volume (steps of 0.02 in ln V), and the shape and atoms relaxed, in the same magnetic order, the pressure changes by +2.80 and −2.56 GPa, which is a bulk modulus of 134 GPa. Each 1% of volume changes a by 0.33% and c by 0.34%.", "The integral of the spin density's size, which is 0.16 μB per atom, changes by −10.52% when squeezed and by +8.93% when stretched, so d ln m/d ln V is 4.86. The net moment changes by −0.083 and +0.064 μB per formula unit.", "The remaining notes are on the crystal's structure and ground state.", "The magnetic order is undecided, since the lowest states are too close to rank with confidence. DFT often gives a metal weak moments that the real one lacks, so this one's may not be real."]}, "run_times": {"this_property": ["r²SCAN relaxation in a fixed cell, 5 runs (12 atoms, 500 k-points, spin-polarised): from 65 s (2 steps) to 1.8 min (3 steps) on 16 vCPUs (Intel Xeon), summing to 7.1 min."]}}